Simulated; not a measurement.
{"formula": "La2Cu4AlGe3", "space_group": "P-4m2", "property": "plasma frequency and Fermi velocity", "method": {"name": "r²SCAN", "program": "The DFT code and BoltzTraP2 26.3.1", "known_error": "In our tests on 28 metals, its plasma frequencies missed the measured ones by 13% in the median and were mostly too high, most of all in the magnets Fe and FeSn, at 1.7 and 2.6 times the measured."}, "notes": ["BoltzTraP2 interpolated the bands from 720 irreducible k-points. The sums over the Fermi surface are at 300 K, without spin–orbit coupling. The plasma frequency is Drude's, unscreened. All electrons are taken to have one mean free path λ, which isn't calculated. Correlations that make electrons heavier are left out."], "structure": {"cell": {"a": 4.196, "c": 10.261}, "sites": [["La", "2g", 0, 0.5, 0.242], ["Cu", "1a", 0, 0, 0], ["Cu", "1b", 0.5, 0.5, 0], ["Cu", "2g", 0, 0.5, 0.6321], ["Al", "1c", 0.5, 0.5, 0.5], ["Ge", "1d", 0, 0, 0.5], ["Ge", "2g", 0, 0.5, 0.8715]], "relaxed_in": "r²SCAN", "starting_structure": "a calculated one from the Alexandria database"}, "values": {"plasma_frequency_eV": 4.46, "rms_fermi_velocity_1e5_m_per_s": 6.19, "resistivity_times_mean_free_path_1e-16_ohm_m2": 16.1, "lowest_plasma_frequency_eV": 3.44, "highest_plasma_frequency_eV": 4.9, "resistivity_times_mean_free_path_along_best_axis_1e-16_ohm_m2": 13.5, "resistivity_times_mean_free_path_along_worst_axis_1e-16_ohm_m2": 26.1}, "ground_state": {"method": "r²SCAN", "program": "dft", "energy_above_hull_meV_per_atom": 23, "magnetic_order": "none"}, "notes_on_the_results": {"notes": ["The plasma frequency is 4.90 eV in the ab plane and 3.44 along c, with a root mean square of 4.46. On their own k-mesh, these sums have 0.36 states per eV and atom at the Fermi level.", "The resistivity times λ is 13.5 × 10⁻¹⁶ Ω m² in the ab plane and 26.1 along c, with a harmonic mean of 16.1."]}, "run_times": {"this_property": ["r²SCAN single point with band energies (10 atoms, 256 k-points, bands at 50 k-points): 22 s on 4 vCPUs (AMD EPYC).", "r²SCAN single point with band energies, 6 runs (10 atoms, 256 k-points): from 9 s (bands at 126 k-points) to 33 s (bands at 720 k-points) on 16 vCPUs (AMD EPYC), summing to 2.4 min.", "BoltzTraP2, band interpolation and Boltzmann transport, 4 runs (10 atoms, 5 bands): from 5 s (50 irreducible k-points) to 8 s (720 irreducible k-points) on 4 vCPUs (AMD EPYC), summing to 26 s.", "Together these used 41 vCPU-minutes."]}}